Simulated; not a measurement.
{"formula": "Ti3Ga", "space_group": "Pmmn", "property": "Bader charges", "method": {"name": "r²SCAN, with Bader's analysis of the density", "program": "our DFT code", "known_error": "In our tests on over 100 crystals, our DFT code's and VASP's mean charges of an element differed by 0.01 e in the median, and by about 0.3 e at most, in perchlorates, where our DFT code's match a calculation with all the electrons."}, "notes": ["A Bader charge is not an oxidation state: in a salt it's usually smaller, and in an alloy it also counts how the atoms share the space.", "Our own script averages the atoms' charges, and gives any maximum of the density on a bond between two like atoms of a non-metal or metalloid to those atoms.", "Electrons between the atoms, as in an electride, count as an atom's unless the density has a maximum there."], "caution": "The crystal's structure or ground state is in some doubt; see the notes after the results.", "values": {"mean_charges_e": {"Ti": 0.55, "Ga": -1.65}, "mean_basin_volumes_Å3": {"Ti": 14.2, "Ga": 22.6}}, "structure": {"origin_choice": 2, "cell": {"a": 4.63, "b": 5.472, "c": 5.135}, "sites": [["Ti", "2a", 0.25, 0.25, 0.1333], ["Ti", "4e", 0.25, 0.0039, 0.6475], ["Ga", "2b", 0.25, 0.75, 0.1639]], "relaxed_in": "r²SCAN", "starting_structure": "a calculated one from the Open Quantum Materials Database"}, "ground_state": {"method": "r²SCAN", "program": "our DFT code", "energy_above_hull_meV_per_atom": 3, "magnetic_order": "antiferromagnetic"}, "notes_on_the_results": {"notes": ["The remaining notes are on the crystal's structure and ground state.", "DFT often gives a metal weak moments that the real one lacks, so this one's may not be real."]}, "run_times": {"this_property": ["Our DFT code, r²SCAN single point with Bader charges (16 atoms, 336 k-points, spin-polarised): 72 s on 16 vCPUs (AMD EPYC)."]}}